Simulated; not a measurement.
{"formula": "Zr6NiSb2", "space_group": "P-62m", "property": "plasma frequency and Fermi velocity", "method": {"name": "r²SCAN", "program": "The DFT code and BoltzTraP2 26.3.1", "known_error": "In our tests on 28 metals, its plasma frequencies missed the measured ones by 13% in the median and were mostly too high, most of all in the magnets Fe and FeSn, at 1.7 and 2.6 times the measured."}, "notes": ["BoltzTraP2 interpolated the bands from 120 irreducible k-points. The sums over the Fermi surface are at 300 K, without spin–orbit coupling. The plasma frequency is Drude's, unscreened. All electrons are taken to have one mean free path λ, which isn't calculated. Correlations that make electrons heavier are left out."], "structure": {"cell": {"a": 7.768, "c": 3.679}, "sites": [["Zr", "3f", 0.4032, 0, 0], ["Zr", "3g", 0.7603, 0, 0.5], ["Ni", "1a", 0, 0, 0], ["Sb", "2d", "1/3", "2/3", 0.5]], "relaxed_in": "r²SCAN", "starting_structure": "a calculated one from the Materials Project"}, "values": {"plasma_frequency_eV": 3.09, "rms_fermi_velocity_1e5_m_per_s": 3.22, "resistivity_times_mean_free_path_1e-16_ohm_m2": 17.5, "lowest_plasma_frequency_eV": 1.65, "highest_plasma_frequency_eV": 4.83, "resistivity_times_mean_free_path_along_best_axis_1e-16_ohm_m2": 7.37, "resistivity_times_mean_free_path_along_worst_axis_1e-16_ohm_m2": 56.1}, "ground_state": {"method": "r²SCAN", "program": "dft", "energy_above_hull_meV_per_atom": 0, "magnetic_order": "none"}, "notes_on_the_results": {"notes": ["The plasma frequency is 1.65 eV in the ab plane and 4.83 along c, with a root mean square of 3.09. On their own k-mesh, these sums have 0.75 states per eV and atom at the Fermi level.", "The resistivity times λ is 56.1 × 10⁻¹⁶ Ω m² in the ab plane and 7.37 along c, with a harmonic mean of 17.5."]}, "run_times": {"this_property": ["r²SCAN single point with band energies (9 atoms, 275 k-points, bands at 49 k-points): 22 s on 4 vCPUs (AMD EPYC).", "r²SCAN single point with band energies, 2 runs (9 atoms, 275 k-points): 11 s (bands at 120 k-points) and 27 s (bands at 320 k-points) on 16 vCPUs (AMD EPYC).", "BoltzTraP2, band interpolation and Boltzmann transport, 2 runs (9 atoms, 8 bands): 3 s (49 irreducible k-points) and 3 s (120 irreducible k-points) on 4 vCPUs (AMD EPYC).", "Together these used 12 vCPU-minutes."]}}